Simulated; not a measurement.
{"formula": "Rb2Na2ZrTe4", "space_group": "C222", "property": "band gap", "method": {"name": "HSE06, without phonons or spin–orbit coupling, but for the values that name the coupling", "program": "dft", "known_error": "In our tests on 150 semiconductors to which it gave 1 to 4 eV, HSE06 missed the measured gap by 0.3 eV on average, and was up to about 1 eV too narrow in ionic ones."}, "notes": ["The change that spin–orbit coupling makes to the gap is from HSE06 made self-consistent with it.", "Coordinates of k are in the reciprocal axes of the conventional cell."], "values": {"band_gap_eV": 2.37, "gap_type": "direct", "valence_top_at": "zone-boundary point k = (0, 0, 0.5)", "conduction_bottom_at": "zone-boundary point k = (0, 0, 0.5)", "least_direct_gap_eV": 2.37, "band_gap_with_spin_orbit_eV": 2.33, "least_direct_gap_with_spin_orbit_eV": 2.33}, "structure": {"cell": {"a": 7.065, "b": 14.867, "c": 7.008}, "sites": [["Rb", "4k", 0.25, 0.25, 0.2534], ["Na", "2a", 0, 0, 0], ["Na", "2c", 0.5, 0, 0.5], ["Zr", "2b", 0, 0.5, 0], ["Te", "8l", 0.2193, 0.3868, 0.78]], "relaxed_in": "r²SCAN+rVV10", "starting_structure": "a calculated one, made by putting other elements into a structure from the Materials Project or the Crystallography Open Database and relaxing it with the learned potential PET-OMat"}, "ground_state": {"method": "r²SCAN+rVV10", "program": "dft", "energy_above_hull_meV_per_atom": 60, "band_gap_eV": 1.93, "band_gap_with_spin_orbit_eV": 1.9, "magnetic_order": "none"}, "run_times": {"this_property": ["HSE06 single point with band energies, 2 runs (9 atoms): 24 s (3×3×3 k-mesh, bands at 1 k-point) and 36 s (36 k-points, bands at 4 k-points) on 16 vCPUs (Intel Xeon).", "HSE06+SOC single point with band energies (9 atoms, 3×3×3 k-mesh, bands at 1 k-point): 87 s on 32 vCPUs (Intel Xeon).", "Together these used 62 vCPU-minutes."]}}